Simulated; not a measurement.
{"formula": "CuAl5S8", "space_group": "F-43m", "property": "Raman spectrum", "method": {"name": "harmonic modes at Γ, from force constants, Born charges and Raman tensors by perturbation theory in r²SCAN, with Placzek's formula for a powder's areas at 532 nm and 300 K, off resonance", "program": "The DFT code, with our own scripts for the modes, their symmetries and their areas", "known_error": "In our tests on 40 insulators, half of 110 measured Raman lines were met within 1.4%, and nine in ten within 7%; the line of largest area was the one that is measured strongest in 8 of 10 crystals (whose spectra we took from memory), and no efficiency was set against a measured one."}, "notes": ["Strongest means of largest area. Widths aren't calculated, and a narrow line may stand taller.", "Only a few kinds of bond are examined in naming a mode's motion, so it may also stretch others.", "Copper's filled 3d levels lie too high in r²SCAN, which often makes the gap far too narrow, so the electrons' response may be several times too large.", "Stability away from Γ wasn't calculated.", "The remaining notes are on the crystal's structure and ground state.", "r²SCAN puts Cu's and Ag's filled d levels too high, so such a compound's gap is typically 0.6 to 1.1 eV too narrow, and can close."], "caution": "Some of these results are doubtful; see the notes after them.", "values": {"lines_allowed_by_symmetry": 13, "strongest_line_cm-1": 456, "strongest_line_percent_of_area": 48, "strongest_line_efficiency_1e-9_per_cm_per_sr": 340, "total_efficiency_1e-9_per_cm_per_sr": 710, "lines": [{"frequency_cm-1": 121, "symmetry": "T2", "area_percent_of_strongest": 27, "kinetic_energy_and_motion": "Cu 72%, S 20%"}, {"frequency_cm-1": 177, "symmetry": "T2", "area_percent_of_strongest": 8, "kinetic_energy_and_motion": "S 53%, Al 47%"}, {"frequency_cm-1": 189, "symmetry": "E", "area_percent_of_strongest": 3, "kinetic_energy_and_motion": "Al 53%, S 47%"}, {"frequency_cm-1": 232, "symmetry": "E", "area_percent_of_strongest": "<1", "kinetic_energy_and_motion": "S 77%, Al 23%"}, {"frequency_cm-1": 265, "symmetry": "T2", "area_percent_of_strongest": 41, "kinetic_energy_and_motion": "S 70%, Al 19%"}, {"frequency_cm-1": 323, "symmetry": "T2", "area_percent_of_strongest": 3, "kinetic_energy_and_motion": "S 60%, Al 38%; stretches Al–S"}, {"frequency_cm-1": 350, "symmetry": "E", "area_percent_of_strongest": "<1", "kinetic_energy_and_motion": "S 75%, Al 25%; stretches Al–S"}, {"frequency_cm-1": 351, "symmetry": "T2", "area_percent_of_strongest": 8, "kinetic_energy_and_motion": "S 67%, Al 33%; stretches Al–S"}, {"frequency_cm-1": 381, "symmetry": "A1", "area_percent_of_strongest": "<1", "kinetic_energy_and_motion": "S 60%, Al 40%"}, {"frequency_cm-1": 390, "symmetry": "T2", "area_percent_of_strongest": 16, "kinetic_energy_and_motion": "Al 53%, S 46%; stretches Al–S"}, {"frequency_cm-1": 399, "symmetry": "A1", "area_percent_of_strongest": "<1", "kinetic_energy_and_motion": "S 89%; stretches Al–S"}, {"frequency_cm-1": 456, "symmetry": "A1", "area_percent_of_strongest": 100, "kinetic_energy_and_motion": "S 52%, Al 48%; stretches Al–S"}, {"frequency_cm-1": 459, "symmetry": "T2", "area_percent_of_strongest": "<1", "kinetic_energy_and_motion": "Al 72%, S 28%; stretches Al–S"}], "optical_modes_by_where_symmetry_allows_them": {"Raman": "3A1 + 3E", "Raman and infrared": "7T2", "neither Raman nor infrared": "3T1"}, "mean_electronic_permittivity": 6.12}, "structure": {"cell": {"a": 9.956}, "sites": [["Cu", "4a", 0, 0, 0], ["Al", "4c", 0.25, 0.25, 0.25], ["Al", "16e", 0.6317, 0.6317, 0.6317], ["S", "16e", 0.3832, 0.3832, 0.3832], ["S", "16e", 0.8683, 0.8683, 0.8683]], "relaxed_in": "r²SCAN", "starting_structure": "a calculated one from the Materials Project"}, "ground_state": {"method": "r²SCAN", "program": "dft", "energy_above_hull_meV_per_atom": 0, "magnetic_order": "none"}, "notes_on_the_results": {"notes": ["In the vibration at 456 cm⁻¹, with the largest move of an atom taken as 0.1 Å, the first-order changes of length include +0.09 Å for Cu–S (2.27 Å long) and −0.11 to +0.07 Å for Al–S (2.30 to 2.48 Å long, and changing most at 2.36).", "For the three strongest lines, the sites with at least 15% of the kinetic energy are: S2 (51%) and Al2 (48%) in the A1 line at 456 cm⁻¹; S2 (37%), S1 (33%) and Al2 (19%) in the T2 line at 265 cm⁻¹; Cu (72%) in the T2 line at 121 cm⁻¹. An element's sites are numbered in the structure's order.", "With a least direct gap of only 1.83 eV in r²SCAN, the Raman strengths are rough, and in our test a gap of 1.2 eV gave ZnO the wrong strongest line. They grow fast as a gap narrows, so any error in the gap shows in them, and a laser of 2.33 eV that is near the real gap, or above it, gives other strengths, by resonance.", "Polar modes are given at their transverse frequencies, with only the Raman area that is scattered within about 15 cm⁻¹ of those. Their longitudinal and oblique waves scatter at other frequencies, up to 486 cm⁻¹, and are left out of the lines, the total and the shares."]}, "run_times": {"this_property": ["r²SCAN DFPT Γ-point phonons, permittivity and Born charges with their ground state (14 atoms, 4×4×4 k-mesh, further k-points of its own for the field's response): 27 s on 16 vCPUs (AMD EPYC).", "r²SCAN DFPT Raman tensors and χ⁽²⁾ with their ground state (14 atoms, 4×4×4 k-mesh, further k-points of its own for the field's response): 30 s on 16 vCPUs (AMD EPYC).", "Together these used 15 vCPU-minutes."]}}